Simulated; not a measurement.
{"formula": "AlPO4", "space_group": "P6_222", "property": "electric field gradients and quadrupole couplings", "method": {"name": "r²SCAN", "program": "dft", "known_error": "In our tests on 74 crystals, 83 quadrupole couplings of various elements lay typically 10% from the measured ones, and within 25% four times in five, though small ones can be far off."}, "notes": ["The gradients are for atoms at rest. Vzz is the tensor's principal value of largest size. A coupling is the size of eQVzz/h, for the isotope's tabulated quadrupole moment Q (Stone, IAEA, INDC(NDS)-0833, 2021).", "The remaining notes are on the crystal's structure and ground state.", "A real form can lie above another if it is made at high pressure or temperature. DFT can also misrank two forms, as r²SCAN puts rutile above anatase, and hcp Co above bcc.", "The gap in r²SCAN is typically 20 to 30% too narrow, by our tests."], "caution": "The crystal's structure or ground state is in some doubt; see the notes after the results.", "values": {"sites": {"Al": {"Vzz_1e21_V_per_m2": 1.16, "asymmetry": 0.53, "Vzz_axis": "at right angles to c", "isotope": "27Al", "quadrupole_coupling_size_MHz": 4.11, "highest_NQR_line_MHz": 1.18}, "P": {"Vzz_1e21_V_per_m2": 0.66, "asymmetry": 0.57}, "O": {"Vzz_1e21_V_per_m2": 10.9, "asymmetry": 0.05, "isotope": "17O", "quadrupole_coupling_size_MHz": 6.73, "highest_NQR_line_MHz": 2.02}}}, "structure": {"cell": {"a": 5.123, "c": 11.266}, "sites": [["Al", "3c", 0.5, 0, 0], ["P", "3d", 0.5, 0, 0.5], ["O", "12k", 0.1939, 0.4202, 0.2441]], "relaxed_in": "r²SCAN", "starting_structure": "a measured one from the Crystallography Open Database"}, "ground_state": {"method": "r²SCAN", "program": "dft", "energy_above_hull_meV_per_atom": 13, "magnetic_order": "none"}, "notes_on_the_results": {"notes": ["By Löwdin's projections, Al's p orbital along the axis of Vzz holds 0.36 electrons, and the two across it 0.37 each on average. These counts move charge from anions to cations, so they compare only between sites with like neighbours, and to about 0.03 electron. So small an imbalance says little about the gradient.", "The remaining notes are on the crystal's structure and ground state.", "Its volume ends 5% larger than in the measured structure from which it began, which is beyond the usual error.", "The crystal lies 13 meV per atom above another structure of this formula, a measured one (COD 9010367) in space group P3_121."]}, "run_times": {"this_property": ["r²SCAN single point with electric field gradients (18 atoms, 256 k-points): 16 s on 4 vCPUs (AMD EPYC).", "r²SCAN single point (18 atoms, 256 k-points): 10 s on 4 vCPUs (AMD EPYC).", "Together these used 1.7 vCPU-minutes."]}}